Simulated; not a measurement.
{"material": "amorphous SiO₂/largely crystalline HfO₂ with an oxide layer of 75% Ti and 25% Tc", "family": "dipole layers between amorphous silica and largely crystalline hafnia", "design": {"dopant": "Tc", "codopant": "Ti", "share": 75}, "added_cations_1e14_per_cm2": {"Tc": 1.81, "Ti": 5.44}, "method": "Learned potentials made this structure. NEP89 quenched the two films, and PET-MAD relaxed them, and then, with every mass set to 25 u, melted the middle of the stack at 5000 K, held it at 3200 K for 4.5 ps, cooled it to 1400 K in 9 ps and then to 100 K, and relaxed it. r²SCAN at 500 eV (PAW, Γ point, dipole correction) then relaxed it for up to 12 steps, towards 0.12 eV/Å. Atoms tagged 0 stayed where the potentials put them, and those tagged 2 moved as one body. The undoped stacks' and crystalline oxides' values were calculated beforehand in the DFT code, with the same PAW files. A threshold shift is the vacuum step of a blank, which is the same stack with a layer of HfO₂, less this stack's. In trials with Tc alone, no chain of bonds joined the silica to the hafnia in 8 of 11 cells. The shift of such a cell is that of two separate faces with the oxide between them, and not of a bonded gate stack.", "check_against_measurements": "This method missed its check: for six elements, differences between mean shifts were 0.32 V off, where 0.25 was allowed and predicting no change gives 0.44. That supports a large change's direction, and not its size. The other quantities are unchecked. No measured shift was compared for Tc. Measured with Ti alone, in other stacks: about +0.25 V for 1 nm of its oxide (Maeng et al., Applied Physics Letters 96, 082905, 2010).", "limits": "There is no silicon channel, gate metal or fixed charge, and the layer was put at the interface by hand. The potentials have no explicit long-range electrostatics. PET-MAD's energies favour large dipoles more than r²SCAN's do, so it probably exaggerates differences between layers. The slab's free faces can set its gap. The melt's height is fixed by an assumed volume for each oxide, which the added thickness mostly repeats.", "note": "This is one small glass. Its step scatters from glass to glass by 0.6 to 1.2 V, depending on the layer, so only the mean of many is a prediction. A state's shares are as the DFT code divides it among the atoms, and another division would give other shares.", "zero_of_the_shifts": "The blank only adds HfO₂ to HfO₂, which should shift nothing, yet its vacuum step lies 0.26 ± 0.05 V from that of the stack with no layer, for an unknown cause. So the zero of these shifts is unsure by about that much, and those from the blank were mostly more negative than the measured ones.", "threshold_shift_of_all_cells_V": {"mean": -0.349, "standard_error": 0.079, "cells": 114, "mean_from_the_stack_with_no_layer": -0.101}, "r2SCAN": {"vacuum_step_hafnia_less_silica_eV": 0.135, "slab_gap_eV": 1.732, "highest_filled_state_shares": {"O": 0.95, "Si": 0.0, "Hf": 0.05, "Ti": 0.0, "Tc": 0.0}, "lowest_empty_state_shares": {"O": 0.46, "Si": 0.0, "Hf": 0.0, "Ti": 0.06, "Tc": 0.47}, "threshold_shift_V": -0.902, "largest_force_left_eV_per_angstrom": 0.066, "dopants": {"Tc": {"effective_coordination_number": 3.97, "oxygen_bond_angstrom": 1.72, "share_of_its_oxygens_on_Si": 0.0, "share_of_its_oxygens_on_Hf": 0.38}, "Ti": {"effective_coordination_number": 4.39, "oxygen_bond_angstrom": 1.87, "share_of_its_oxygens_on_Si": 0.29, "share_of_its_oxygens_on_Hf": 0.46}}, "Si_O_Si_bridges": 43, "oxygens_on_one_Si": 9, "O_O_bonds": 0}, "structure_from_the_learned_potentials": {"cell_angstrom": [10.5, 10.5, 30.0], "elements": "O Si Si O O Si Si O O Si O O O O O O Si Si O O O O O Si O O O O O Si O O Si Si Si O O O O O Si O Si O O Si O Si O O O O O O Si Si Si O Si O Si O O O O O Si Si Si O O O O O Hf O O O O O Hf O Hf O Hf O O O O Hf O O O O O Hf O Hf Hf O Hf O O Hf Hf O O O O Hf O O Hf O O Hf Hf O Hf Hf O Hf Hf O O O Hf O O O O Hf O Hf O O Hf Hf O O O O O O O Ti O Ti Ti O O O O O Ti O O Tc O O O O O Tc Ti O O Ti O O O", "tags": "100010010110110111110011000011111010011100101100100110011100101100100111222212212121221211222221122221211212112212211212111111212112211222111111111111111111111111111111111", "positions_angstrom": [[1.52, 3.256, 10.752], [0.858, 0.258, 6.625], [0.683, 7.931, 6.278], [0.767, 7.976, 7.908], [7.149, 0.989, 15.916], [5.648, 7.048, 6.532], [1.409, 3.101, 6.691], [4.234, 6.236, 12.386], [6.904, 7.275, 5.48], [3.569, 0.898, 11.546], [0.038, 9.379, 12.088], [8.52, 2.298, 8.153], [8.05, 6.255, 14.437], [5.165, 0.444, 11.511], [2.857, 6.079, 7.997], [2.675, 10.147, 12.11], [2.614, 6.093, 12.174], [9.174, 5.418, 13.656], [8.679, 7.784, 11.008], [1.827, 8.724, 10.213], [10.346, 3.455, 6.432], [1.143, 9.414, 5.744], [3.146, 2.176, 12.493], [9.25, 9.275, 11.064], [4.306, 6.373, 5.876], [8.108, 4.556, 6.932], [7.948, 8.412, 7.564], [8.141, 2.042, 5.68], [7.872, 10.131, 11.405], [7.984, 2.876, 9.552], [6.598, 8.341, 16.083], [2.298, 5.946, 10.58], [5.332, 6.81, 11.344], [8.178, 8.204, 5.944], [6.26, 9.772, 11.121], [1.36, 10.481, 8.148], [1.685, 6.778, 5.75], [3.24, 1.438, 10.015], [6.266, 9.594, 9.505], [1.941, 7.536, 12.58], [8.206, 0.493, 6.234], [6.148, 6.028, 7.68], [2.573, 4.495, 16.562], [6.993, 0.261, 7.328], [2.154, 4.685, 12.856], [1.614, 8.945, 11.826], [1.627, 2.932, 8.278], [8.802, 3.104, 6.757], [9.924, 9.608, 9.619], [5.395, 8.51, 7.262], [6.852, 3.969, 9.183], [9.185, 5.475, 11.996], [4.702, 6.55, 9.859], [9.749, 0.4, 6.748], [2.838, 5.842, 6.403], [2.562, 2.873, 9.593], [8.262, 6.253, 10.932], [6.73, 6.0, 11.381], [6.639, 9.308, 7.997], [1.596, 1.596, 6.058], [1.822, 3.166, 12.346], [2.412, 4.269, 6.118], [5.678, 8.361, 11.656], [8.518, 2.513, 10.945], [9.667, 7.594, 5.754], [8.064, 9.692, 5.239], [3.408, 5.652, 9.447], [0.899, 9.18, 8.999], [7.376, 5.182, 8.249], [8.418, 5.842, 9.33], [9.438, 9.454, 16.996], [3.705, 4.037, 9.438], [4.643, 6.602, 22.95], [4.313, 8.352, 24.761], [3.165, 10.102, 24.335], [7.122, 4.852, 24.715], [1.126, 8.692, 18.504], [9.566, 8.355, 24.758], [7.165, 10.106, 22.755], [9.418, 10.066, 19.581], [0.501, 1.352, 23.228], [8.897, 0.972, 14.133], [5.758, 4.851, 23.236], [6.24, 10.124, 19.171], [3.168, 3.102, 24.332], [1.87, 4.858, 24.711], [6.045, 3.077, 19.145], [7.171, 6.596, 22.753], [3.681, 4.603, 17.714], [7.608, 10.113, 20.647], [4.641, 3.102, 22.942], [4.639, 10.105, 22.95], [9.892, 6.606, 22.945], [1.868, 1.352, 24.701], [9.566, 4.858, 24.761], [1.775, 9.871, 20.163], [5.432, 6.532, 19.303], [8.421, 6.602, 24.338], [5.756, 1.354, 23.24], [9.564, 1.348, 24.756], [8.419, 3.103, 24.343], [8.368, 4.801, 19.994], [1.915, 3.106, 22.749], [1.828, 3.258, 20.655], [7.198, 6.554, 20.403], [7.171, 3.103, 22.757], [7.841, 7.064, 18.404], [9.891, 3.106, 22.953], [0.957, 1.333, 20.979], [10.1, 1.437, 19.134], [9.885, 10.102, 22.94], [7.124, 8.352, 24.707], [4.644, 4.605, 19.402], [1.915, 10.099, 22.748], [1.92, 6.602, 22.748], [7.311, 3.189, 20.668], [9.845, 4.892, 18.315], [4.31, 1.357, 24.761], [7.83, 6.306, 16.444], [3.168, 6.601, 24.336], [3.047, 8.032, 20.264], [4.796, 8.58, 19.498], [1.594, 6.622, 20.662], [1.022, 4.842, 17.043], [0.675, 4.836, 21.242], [4.303, 8.019, 14.623], [0.506, 4.856, 23.234], [0.041, 6.466, 19.353], [1.872, 8.354, 24.705], [8.534, 1.619, 20.519], [0.669, 8.405, 21.144], [8.419, 10.102, 24.337], [7.122, 1.356, 24.716], [9.581, 8.214, 18.715], [5.968, 8.362, 21.111], [4.312, 4.848, 24.756], [0.505, 8.356, 23.23], [5.754, 8.354, 23.236], [8.406, 8.167, 20.564], [6.024, 1.354, 21.1], [1.298, 0.578, 18.515], [3.738, 10.405, 19.828], [2.668, 2.989, 15.958], [5.636, 5.94, 16.156], [0.39, 3.339, 19.176], [9.139, 2.328, 13.014], [0.468, 2.487, 12.912], [0.917, 6.492, 15.735], [4.948, 1.354, 19.456], [8.282, 4.578, 17.129], [9.21, 1.763, 17.422], [2.688, 5.796, 15.58], [2.925, 10.338, 16.367], [9.82, 6.696, 16.869], [3.638, 1.445, 16.206], [8.914, 3.827, 13.937], [2.972, 5.084, 20.378], [5.056, 7.584, 16.043], [0.495, 0.562, 15.765], [5.981, 4.821, 21.141], [4.686, 1.492, 17.608], [6.556, 9.909, 13.711], [0.105, 5.915, 14.215], [6.492, 0.974, 14.325], [1.248, 9.743, 16.832], [1.276, 8.236, 15.755], [4.216, 8.158, 17.465], [9.255, 0.543, 16.101], [4.792, 1.296, 14.67], [3.652, 2.641, 19.977], [6.919, 2.174, 13.155]]}, "structure_after_r2SCAN": {"cell_angstrom": [10.5, 10.5, 30.0], "elements": "O Si Si O O Si Si O O Si O O O O O O Si Si O O O O O Si O O O O O Si O O Si Si Si O O O O O Si O Si O O Si O Si O O O O O O Si Si Si O Si O Si O O O O O Si Si Si O O O O O Hf O O O O O Hf O Hf O Hf O O O O Hf O O O O O Hf O Hf Hf O Hf O O Hf Hf O O O O Hf O O Hf O O Hf Hf O Hf Hf O Hf Hf O O O Hf O O O O Hf O Hf O O Hf Hf O O O O O O O Ti O Ti Ti O O O O O Ti O O Tc O O O O O Tc Ti O O Ti O O O", "tags": "100010010110110111110011000011111010011100101100100110011100101100100111222212212121221211222221122221211212112212211212111111212112211222111111111111111111111111111111111", "positions_angstrom": [[1.523, 3.319, 10.746], [0.858, 0.258, 6.625], [0.683, 7.931, 6.278], [0.767, 7.976, 7.908], [7.133, 1.246, 15.878], [5.648, 7.048, 6.532], [1.409, 3.101, 6.691], [4.243, 6.279, 12.385], [6.904, 7.275, 5.48], [3.569, 0.95, 11.522], [0.045, 9.408, 12.072], [8.52, 2.298, 8.153], [8.013, 6.414, 14.337], [5.161, 0.496, 11.459], [2.857, 6.079, 7.997], [2.671, 10.208, 12.082], [2.621, 6.145, 12.198], [9.168, 5.55, 13.638], [8.688, 7.802, 11.009], [1.834, 8.744, 10.21], [10.346, 3.455, 6.432], [1.143, 9.414, 5.744], [3.146, 2.23, 12.464], [9.255, 9.296, 11.056], [4.306, 6.373, 5.876], [8.108, 4.556, 6.932], [7.948, 8.412, 7.564], [8.141, 2.042, 5.68], [7.881, 10.157, 11.375], [7.976, 2.872, 9.553], [6.641, 8.708, 15.976], [2.3, 5.99, 10.598], [5.33, 6.863, 11.343], [8.178, 8.204, 5.944], [6.265, 9.813, 11.126], [1.36, 10.481, 8.148], [1.685, 6.778, 5.75], [3.232, 1.481, 9.994], [6.273, 9.584, 9.506], [1.972, 7.601, 12.584], [8.206, 0.493, 6.234], [6.148, 6.028, 7.68], [2.543, 4.814, 16.444], [6.993, 0.261, 7.328], [2.157, 4.735, 12.864], [1.624, 8.992, 11.821], [1.627, 2.932, 8.278], [8.802, 3.104, 6.757], [9.922, 9.605, 9.604], [5.395, 8.51, 7.262], [6.852, 3.969, 9.183], [9.159, 5.463, 11.969], [4.685, 6.615, 9.858], [9.749, 0.4, 6.748], [2.838, 5.842, 6.403], [2.56, 2.918, 9.594], [8.259, 6.278, 10.914], [6.72, 6.046, 11.342], [6.639, 9.308, 7.997], [1.596, 1.596, 6.058], [1.823, 3.225, 12.341], [2.412, 4.269, 6.118], [5.681, 8.408, 11.674], [8.556, 2.553, 10.936], [9.667, 7.594, 5.754], [8.064, 9.692, 5.239], [3.403, 5.694, 9.463], [0.899, 9.18, 8.999], [7.376, 5.182, 8.249], [8.414, 5.86, 9.314], [9.478, 9.787, 16.914], [3.707, 4.08, 9.442], [4.594, 6.96, 22.854], [4.264, 8.709, 24.664], [3.115, 10.46, 24.239], [7.073, 5.21, 24.618], [1.097, 9.012, 18.429], [9.517, 8.713, 24.662], [7.116, 10.463, 22.659], [9.309, 10.411, 19.464], [0.452, 1.71, 23.132], [8.836, 1.138, 14.057], [5.708, 5.209, 23.14], [6.18, 10.48, 19.065], [3.118, 3.46, 24.236], [1.821, 5.215, 24.615], [5.992, 3.423, 19.041], [7.121, 6.954, 22.657], [3.672, 4.948, 17.573], [7.536, 10.453, 20.552], [4.592, 3.46, 22.846], [4.59, 10.463, 22.854], [9.843, 6.964, 22.849], [1.819, 1.71, 24.605], [9.516, 5.215, 24.665], [1.749, 10.228, 20.106], [5.392, 6.888, 19.206], [8.372, 6.96, 24.242], [5.706, 1.712, 23.143], [9.514, 1.706, 24.66], [8.37, 3.461, 24.247], [8.326, 5.137, 19.907], [1.866, 3.464, 22.652], [1.785, 3.62, 20.568], [7.159, 6.893, 20.306], [7.122, 3.461, 22.66], [7.825, 7.381, 18.311], [9.842, 3.464, 22.856], [0.913, 1.68, 20.88], [10.046, 1.769, 19.068], [9.836, 10.46, 22.844], [7.075, 8.71, 24.61], [4.596, 4.959, 19.288], [1.866, 10.457, 22.651], [1.87, 6.96, 22.652], [7.252, 3.535, 20.577], [9.823, 5.219, 18.248], [4.261, 1.715, 24.664], [7.825, 6.606, 16.353], [3.118, 6.959, 24.24], [3.012, 8.396, 20.199], [4.748, 8.934, 19.411], [1.557, 6.978, 20.572], [1.015, 5.192, 16.968], [0.633, 5.194, 21.143], [4.296, 8.377, 14.535], [0.457, 5.214, 23.137], [0.012, 6.798, 19.251], [1.823, 8.712, 24.609], [8.482, 1.973, 20.438], [0.609, 8.758, 21.029], [8.37, 10.459, 24.241], [7.072, 1.714, 24.619], [9.554, 8.552, 18.658], [5.93, 8.733, 21.005], [4.263, 5.206, 24.659], [0.456, 8.714, 23.134], [5.704, 8.711, 23.14], [8.36, 8.499, 20.482], [5.962, 1.709, 20.997], [1.231, 0.891, 18.435], [3.692, 10.762, 19.731], [2.618, 3.306, 15.838], [5.612, 6.315, 16.058], [0.351, 3.668, 19.088], [9.127, 2.523, 12.996], [0.464, 2.569, 12.902], [0.886, 6.815, 15.628], [4.902, 1.714, 19.359], [8.253, 4.896, 17.057], [9.178, 2.115, 17.345], [2.635, 6.082, 15.418], [2.896, 10.638, 16.313], [9.786, 7.02, 16.75], [3.583, 1.753, 16.114], [8.983, 3.972, 14.031], [2.913, 5.439, 20.232], [5.089, 7.972, 15.946], [0.499, 0.933, 15.695], [5.928, 5.17, 21.033], [4.636, 1.836, 17.496], [6.54, 10.171, 13.636], [0.079, 6.164, 14.114], [6.502, 1.228, 14.28], [1.2, 10.06, 16.77], [1.25, 8.552, 15.657], [4.22, 8.515, 17.36], [9.269, 0.879, 16.044], [4.798, 1.539, 14.618], [3.604, 3.004, 19.876], [6.915, 2.445, 13.11]]}, "run_times": ["melt and quench of 2 cells with the learned potential PET-MAD, 64 runs (171 atoms): 2,274 to 5,690 s each on 4 vCPUs (AMD EPYC, Intel Xeon).", "r²SCAN relaxation, 128 runs (171 atoms): 137 to 883 s each on 16 vCPUs (AMD EPYC, Intel Xeon).", "HSE06 single point, 3 runs (171 atoms): 1,009 to 1,162 s each on 16 vCPUs (AMD EPYC)."]}